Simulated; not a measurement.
{"formula": "Na2PbGeCl6", "space_group": "R3", "property": "electric field gradients and quadrupole couplings", "method": {"name": "r²SCAN+rVV10", "program": "dft", "known_error": "In our tests on 74 crystals, 83 quadrupole couplings of various elements lay typically 10% from the measured ones, and within 25% four times in five, though small ones can be far off."}, "notes": ["The gradients are for atoms at rest. Vzz is the tensor's principal value of largest size. A coupling is the size of eQVzz/h, for the isotope's tabulated quadrupole moment Q (Stone, IAEA, INDC(NDS)-0833, 2021). A site's number counts its element's sites in the structure's order.", "Spin–orbit coupling is left out, which can move the gradients at and beside Pb. In our tests it moved some heavy elements' by next to nothing, and Bi's in Bi₂Se₃ by over half.", "We haven't compared a gradient at Pb with measurement, so the known error doesn't cover it.", "The remaining notes are on the crystal's structure and ground state.", "Without spin–orbit coupling, the gap in r²SCAN+rVV10 of a halide of Tl or Pb is typically about 10% too narrow.", "With spin–orbit coupling a gap in r²SCAN+rVV10 is usually too narrow, so it needn't be nearer the real one than the gap without."], "structure": {"cell": {"a": 7.132, "c": 18.422}, "sites": [["Na", "3a", 0, 0, 0], ["Na", "3a", 0, 0, 0.4891], ["Pb", "3a", 0, 0, 0.1954], ["Ge", "3a", 0, 0, 0.683], ["Cl", "9b", 0.0067, 0.3009, 0.0989], ["Cl", "9b", 0.0278, 0.7366, 0.6016]], "relaxed_in": "r²SCAN+rVV10", "starting_structure": "a calculated one from the Alexandria database"}, "values": {"sites": {"Na1": {"Vzz_1e21_V_per_m2": 0.3, "asymmetry": 0.0, "isotope": "23Na", "quadrupole_coupling_size_MHz": 0.746, "highest_NQR_line_MHz": 0.373}, "Na2": {"Vzz_1e21_V_per_m2": 0.43, "asymmetry": 0.0, "isotope": "23Na", "quadrupole_coupling_size_MHz": 1.08, "highest_NQR_line_MHz": 0.541}, "Pb": {"Vzz_1e21_V_per_m2": -9.06, "asymmetry": 0.0}, "Ge": {"Vzz_1e21_V_per_m2": -4.05, "asymmetry": 0.0, "isotope": "73Ge", "quadrupole_coupling_size_MHz": 19.2, "highest_NQR_line_MHz": 3.2}, "Cl1": {"Vzz_1e21_V_per_m2": 7.78, "asymmetry": 0.31, "Vzz_axis": "towards a neighbouring Pb", "isotope": "35Cl", "quadrupole_coupling_size_MHz": 15.4, "highest_NQR_line_MHz": 7.81}, "Cl2": {"Vzz_1e21_V_per_m2": 10.6, "asymmetry": 0.24, "Vzz_axis": "towards a neighbouring Ge", "isotope": "35Cl", "quadrupole_coupling_size_MHz": 20.9, "highest_NQR_line_MHz": 10.6}}}, "ground_state": {"method": "r²SCAN+rVV10", "program": "dft", "energy_above_hull_meV_per_atom": 49, "magnetic_order": "none"}, "notes_on_the_results": {"notes": ["By Löwdin's projections, Cl1's p orbital along the axis of Vzz holds 1.74 electrons, and the two across it 1.92 each on average; Cl2's p orbital along the axis of Vzz holds 1.68 electrons, and the two across it 1.91 each on average. These counts move charge from anions to cations, so they compare only between sites with like neighbours, and to about 0.03 electron. In our tests such counts followed large changes of a gradient, but not always those of about 10%."]}, "run_times": {"this_property": ["r²SCAN+rVV10 single point with electric field gradients (10 atoms, 162 k-points): 57 s on 4 vCPUs (Intel Xeon).", "r²SCAN+rVV10 single point (10 atoms, 162 k-points): 48 s on 4 vCPUs (Intel Xeon).", "Together these used 7.0 vCPU-minutes."]}}